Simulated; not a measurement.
{"formula": "Fr5HBr4", "space_group": "I4/mmm", "property": "refractive index and optical absorption", "method": {"name": "r²SCAN+rVV10 by independent particles, moved to HSE06's gap, without excitons, local fields, phonons or spin–orbit coupling", "program": "dft", "known_error": "In our tests on 54 crystals with direct gaps over 1.2 eV, it missed the refractive index measured below the gap by 3% on average, while Abbe numbers were about a quarter too high, and absorption near the edge was often only half the measured."}, "notes": ["The onsets share the error of HSE06's gap. In our tests on 150 semiconductors to which it gave 1 to 4 eV, HSE06 missed the measured gap by 0.3 eV on average, and was up to about 1 eV too narrow in ionic ones.", "Coordinates of k are in the reciprocal axes of the conventional cell.", "The remaining notes are on the crystal's structure and ground state.", "Nearly all the compounds of Fr from which the hull is built are copies of like elements' compounds, so a missing competing phase is likelier than usual.", "The gap in r²SCAN+rVV10 is typically 20 to 30% too narrow, by our tests."], "structure": {"cell": {"a": 5.152, "c": 36.022}, "sites": [["Fr", "2a", 0, 0, 0], ["Fr", "4e", 0, 0, 0.2006], ["Fr", "4e", 0, 0, 0.407], ["H", "2b", 0, 0, 0.5], ["Br", "4e", 0, 0, 0.0994], ["Br", "4e", 0, 0, 0.3036]], "relaxed_in": "r²SCAN+rVV10", "starting_structure": "a guess, made by putting other elements into another crystal's structure, with its cell estimated from like compounds, by learned potentials and a fit to DFT's volumes"}, "values": {"refractive_index_at_long_wavelengths": 1.67, "electronic_permittivity": 2.78, "refractive_index_at_589_nm": 1.7, "birefringence_at_long_wavelengths": 0.002, "birefringence_at_589_nm": 0.006, "abbe_number": 25, "onset_of_direct_absorption_at_1_per_μm_eV": 3.66, "onset_above_band_gap_eV": 0.31, "onset_of_direct_absorption_at_10_per_μm_eV": 4.64, "direct_absorption_at_589_nm_per_μm": 0, "efficiency_of_an_ideal_solar_cell_0.5_μm_thick_by_direct_absorption_percent": 0.6}, "ground_state": {"method": "r²SCAN+rVV10", "program": "dft", "energy_above_hull_meV_per_atom": 66, "magnetic_order": "none"}, "notes_on_the_results": {"notes": ["Every transition is moved up by 0.61 eV, which makes the least direct gap 3.66 eV, as in HSE06. The band gap in HSE06 is 3.35 eV, and without phonons nothing is absorbed between the two.", "The transition across r²SCAN+rVV10's least direct gap, at the zone-boundary point k = (0.5, 0, 0.5), is allowed: its Kane energy 2|p|²/m is 1.40 eV, as a mean over polarisations (2.1 across c and 0.00 along c).", "Some polarisation reaches 1 per μm at 3.66 eV, and at 4.03 eV all of them do, a spread of 0.37 eV. By axis, it is first reached at 3.66 eV across c and 4.03 eV along c.", "Up to 11 eV, the mean ε₂, smoothed by 0.1 eV, has peaks of 0.87 at 4.7 eV, 2.4 at 7.4 eV and 3.2 at 9.2 eV."]}, "run_times": {"this_property": ["HSE06 single point with band energies (10 atoms, 25 k-points, bands at 5 k-points): 21 s on 32 vCPUs (Intel Xeon).", "r²SCAN+rVV10 single point with independent-particle optics, 2 runs (10 atoms, 49 k-points): 56 s (1 k-point for the optics, 30 empty bands) and 6.8 min (78 empty bands, k·p interpolation between the k-points) on 4 vCPUs (Intel Xeon).", "Together these used 42 vCPU-minutes."]}}